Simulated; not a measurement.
{"formula": "CaY2O4", "space_group": "Fd-3m", "property": "band gap", "method": {"name": "HSE06, without phonons or spin–orbit coupling, but for the values that name the coupling", "program": "dft"}, "values": {"band_gap_eV": 5.8, "gap_type": "indirect", "valence_top_at": "X", "conduction_bottom_at": "Γ", "least_direct_gap_eV": 5.92, "least_direct_gap_at": "Γ", "band_gap_with_spin_orbit_eV": 5.8}, "structure": {"origin_choice": 2, "cell": {"a": 9.6}, "sites": [["Ca", "8a", 0.125, 0.125, 0.125], ["Y", "16d", 0.5, 0.5, 0.5], ["O", "32e", 0.263, 0.263, 0.263]], "relaxed_in": "r²SCAN", "starting_structure": "a calculated one from the Materials Project"}, "ground_state": {"method": "r²SCAN", "program": "dft", "energy_above_hull_meV_per_atom": 57, "band_gap_eV": 4.8, "magnetic_order": "none"}, "notes_on_the_results": {"notes": ["Spin–orbit coupling doesn't change the gap in r²SCAN on this structure, and so is taken not to change HSE06's."], "on_the_method": {"known_error": "In our tests on crystals other than halides to which it gave 4 to 6 eV, HSE06 missed 14 measured band gaps by 0.4 eV on average, nearly always too narrow, and 28 edges of absorption by as much, either way."}}, "run_times": {"this_property": ["HSE06 single point with band energies (14 atoms, 3×3×3 k-mesh, bands at 2 k-points): 13 s on 16 vCPUs (AMD EPYC).", "r²SCAN+SOC single point with band energies (14 atoms, 4×4×4 k-mesh, with a search for the band edges over many further k-points): 9 s on 16 vCPUs (AMD EPYC).", "Together these used 5.9 vCPU-minutes.", "Of these, the runs added for a study of the band edges with spin–orbit coupling (methods run: r²SCAN+SOC) used 2.4 vCPU-minutes.", "A calculation may also rest on runs that weren't added for it."]}}